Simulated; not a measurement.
{"formula": "PbS", "space_group": "Pnma", "property": "infrared spectrum", "method": {"name": "r²SCAN+rVV10, from the harmonic vibrations at Γ and the Born charges, with the response to a field in r²SCAN", "program": "dft", "known_error": "In our tests of r²SCAN on 200 measured infrared and Raman lines of 41 crystals, half of the frequencies were within 1.6% and nine in ten within 7%, soft ones worst, but no intensity was compared with a measurement."}, "notes": ["The lines are at their harmonic, transverse frequencies. Stability away from Γ wasn't calculated. Only some are described one by one, mostly the strongest. Intensities are areas, averaged over directions and for a mole of the formula as it's written. A relative one has the largest as 100, and is null where symmetry forbids the line. Brackets give the direction of the field that is absorbed. Only the main shares of the kinetic energy are given. A line with no motion named may still stretch bonds.", "The values leave out spin–orbit coupling.", "The remaining notes are on the crystal's structure and ground state.", "Without spin–orbit coupling, the gap in r²SCAN+rVV10 of a compound of Pb, Bi or Po can be far wider than the real one, as it is in PbTe and Bi₂Te₃.", "With spin–orbit coupling a gap in r²SCAN+rVV10 is usually too narrow, so it needn't be nearer the real one than the gap without."], "caution": "Some of these results are doubtful; see the notes after them.", "values": {"infrared_active_lines": 7, "strongest_line_cm-1": 99, "its_intensity_km_per_mol": 637, "total_intensity_km_per_mol": 1536, "highest_polar_longitudinal_frequency_cm-1": 259, "lines": [{"frequency_cm-1": 14, "symmetry": "Ag", "relative_intensity": null, "raman_active": true, "kinetic_energy": "Pb 87%"}, {"frequency_cm-1": 81, "symmetry": "B1u (∥ c)", "relative_intensity": 4, "raman_active": false, "kinetic_energy": "Pb 94%"}, {"frequency_cm-1": 99, "symmetry": "B2u (∥ b)", "relative_intensity": 100, "raman_active": false, "kinetic_energy": "S 87%", "motion": "stretches Pb–S"}, {"frequency_cm-1": 123, "symmetry": "B1u (∥ c)", "relative_intensity": 79, "raman_active": false, "kinetic_energy": "S 84%, Pb 16%", "motion": "stretches Pb–S"}, {"frequency_cm-1": 165, "symmetry": "B3u (∥ a)", "relative_intensity": 19, "raman_active": false, "kinetic_energy": "S 94%", "motion": "stretches Pb–S"}, {"frequency_cm-1": 182, "symmetry": "B3u (∥ a)", "relative_intensity": 39, "raman_active": false, "kinetic_energy": "S 89%", "motion": "stretches Pb–S"}, {"frequency_cm-1": 262, "symmetry": "B2g", "relative_intensity": null, "raman_active": true, "kinetic_energy": "S 90%"}], "all_absorbing_lines_cm-1": [44, 81, 99, 123, 165, 182, 219], "their_relative_intensities": [0, 4, 100, 79, 19, 39, 0]}, "measured": ["Measured on PbS (galena, Fm-3m): zone-centre LO phonon 210 cm⁻¹ (298 K, natural grains in sulfide ore, Raman).", "Measured on PbS (NaCl type, Fm-3m): zone-centre LO phonon 212 cm⁻¹ (300 K).", "Measured on PbS (phase not stated): zone-centre LO phonon 26.3 meV (4.2 K, tunnel diode conductance)."], "structure": {"cell": {"a": 11.773, "b": 4.202, "c": 4.236}, "sites": [["Pb", "4c", 0.1253, 0.25, 0.1369], ["S", "4c", 0.3566, 0.25, 0.0792]], "relaxed_in": "r²SCAN+rVV10", "starting_structure": "a calculated one from the Materials Project"}, "ground_state": {"method": "r²SCAN+rVV10", "program": "dft", "energy_above_hull_meV_per_atom": 14, "magnetic_order": "none"}, "notes_on_the_results": {"notes": ["By symmetry, the optical modes are 4Ag + 2B1g + 4B2g + 2B3g, seen in Raman spectra alone; 3B1u + B2u + 3B3u, seen in infrared spectra alone; and 2Au, seen in neither.", "The Born charges, as means over directions and each element's atoms, are 3.79 for Pb and −3.79 for S.", "The lowest vibration at Γ, at 14 cm⁻¹, is too near zero to tell whether the crystal would distort.", "The remaining notes are on the crystal's structure and ground state.", "Started from a learned potential's guess instead, DFT relaxes the crystal into another form, with space group Fm-3m and 26.22 Å³ per atom, which is 14 meV per atom lower.", "The crystal lies 14 meV per atom above another structure of this formula, a measured one (COD 9013402) in space group Fm-3m."]}, "run_times": {"this_property": ["r²SCAN+rVV10 finite-difference Γ-point phonons with their ground state (8 atoms, 120 k-points): 81 s on 16 vCPUs (AMD EPYC).", "r²SCAN DFPT permittivity and Born charges with their ground state (8 atoms, 120 k-points, 288-point k-mesh for the field's response in a reduced basis): 3.6 min on 16 vCPUs (AMD EPYC).", "Together these used 79 vCPU-minutes."]}}